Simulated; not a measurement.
{"formula": "BiMgCoO5", "space_group": "P2_1/c", "property": "orbital make-up of the electronic states", "method": {"name": "r²SCAN+U (U = 2.3 eV on Co), with Löwdin's projections of the states", "program": "our DFT code", "known_error": "In our tests on eleven compounds of Cr to Ni, VASP's U, which acts on other orbitals than our DFT code's, gave the d states 1 to 9 points more of the valence edge, in one made the lowest empty state another band's, and moved the d states' centre up by up to 0.4 eV and the anion's p down by up to 0.6 in the five where those were compared, while another choice of orbitals often changes a share by 10 to 60% of itself."}, "notes": ["Our DFT code projects the states on free atoms' orbitals, made orthogonal by Löwdin's method, and our own script averages over energy, so counts and shares are approximate.", "A shell's centre is the mean energy of the middle 80% of its filled states, over all its element's atoms, and its marks are the means around their 10% and 90% points. Its count includes its share of the bonds, so a formally empty shell has one too.", "What a shell has below the lowest energy that is counted, as in the 2s bands of N, O and F, is left out, so its count can be short.", "Energies are from the valence-band top, and states are counted down to −12 eV, or −17 for Bi 6s. A shell may have gaps between its marks, so its centre is a mean and needn't be a level. Weight in a distant band can pull a mark far out, and the centre too.", "The U lowers the filled states of the shell that it acts on and raises the empty ones, so these figures depend on its size.", "The shares of the highest filled and the lowest empty state are means over any states that are degenerate with them. Those within 0.3 eV can differ, since a flatter band nearby can outweigh that state.", "The rest of the states lies in shells that aren't named, such as most elements' outer s, or in no orbital, as between the atoms. Most metals' empty p shells aren't projected on, so their neighbours' counts and shares take in part of that weight.", "These states are calculated without spin–orbit coupling, which would split Bi 6p.", "The remaining notes are on the crystal's structure and ground state.", "In our tests on oxides, the gap in r²SCAN with a U missed measured ones by 0.5 eV on average, and was about as often too wide as too narrow.", "r²SCAN+U can choose the wrong magnetic order, or give one to a crystal that really has none."], "caution": "The crystal's structure or ground state is in some doubt; see the notes after the results.", "structure": {"cell": {"a": 5.273, "b": 10.361, "c": 8.253, "beta": 110.11}, "sites": [["Bi", "4e", 0.0328, 0.1061, 0.1564], ["Mg", "4e", 0.463, 0.0894, 0.8323], ["Co", "4e", 0.137, 0.6162, 0.948], ["O", "4e", 0.1844, 0.2084, 0.6865], ["O", "4e", 0.1574, 0.5534, 0.1629], ["O", "4e", 0.2428, 0.042, 0.9908], ["O", "4e", 0.3025, 0.5338, 0.8118], ["O", "4e", 0.2925, 0.718, 0.5022]], "relaxed_in": "r²SCAN+U (U = 2.3 eV on Co)", "starting_structure": "a calculated one from the Materials Project"}, "values": {"filled_shells": {"Bi 6s": {"electrons_per_atom": 1.0, "centre_eV": -9.11, "lower_mark_eV": -9.5, "upper_mark_eV": -6.5}, "Bi 6p": {"electrons_per_atom": 1.1, "centre_eV": -4.18, "lower_mark_eV": -5.7, "upper_mark_eV": -2.3}, "Co 3d": {"electrons_per_atom": 6.8, "centre_eV": -4.39, "lower_mark_eV": -6.4, "upper_mark_eV": -1.0}, "O 2p": {"electrons_per_atom": 5.1, "centre_eV": -2.43, "lower_mark_eV": -5.2, "upper_mark_eV": -0.7}}, "shares_within_0.3_eV_of_the_valence_band_top_percent": {"O 2p": 79, "Co 3d": 18, "Bi 6p": 1, "the rest": 2}, "shares_within_0.3_eV_of_the_conduction_band_bottom_percent": {"O 2p": 43, "Co 3d": 21, "Bi 6s": 19, "Bi 6p": 1, "the rest": 16}, "shares_of_the_highest_filled_state_percent": {"O 2p": 81, "Co 3d": 16, "the rest": 2}, "shares_of_the_lowest_empty_state_percent": {"O 2p": 44, "Bi 6s": 21, "Co 3d": 9, "Bi 6p": 1, "the rest": 26}}, "ground_state": {"method": "r²SCAN+U", "program": "our DFT code", "energy_above_hull_meV_per_atom": 121, "magnetic_order": "antiferromagnetic", "kind_of_order_is_decided_in_this_method": false}, "notes_on_the_results": {"notes": ["The remaining notes are on the crystal's structure and ground state.", "The electrons with a U may settle in several states, and this is the lowest that a search found in this cell."]}, "run_times": {"this_property": ["Our DFT code, r²SCAN+U single point with density of states (32 atoms, 60 k-points, 462-point k-mesh for the density of states, spin-polarised): 8.1 min on 16 vCPUs (Intel Xeon)."]}}